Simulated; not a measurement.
{"formula": "CsGdTe4", "space_group": "P4/nbm", "property": "lattice thermal conductivity", "of": {"temperature_K": 600}, "method": {"name": "the phonons' Boltzmann equation with three-phonon, four-phonon and isotope scattering but none by spins, and wave-like tunnelling between branches, on forces from r²SCAN+rVV10", "program": "The DFT code, phono3py 4.13 and FourPhonon 1.3, with our own scripts for the force constants", "known_error": "In our tests near 300 K, some in PBEsol, crystals that were too anharmonic for this method or had imaginary modes came out at 0.3 to 4 times the measured value."}, "notes": ["Wavevectors q are in the reciprocal axes of the conventional cell.", "The values leave out spin–orbit coupling.", "The remaining notes are on the crystal's structure and ground state.", "r²SCAN+rVV10 can choose the wrong magnetic order, or give one to a crystal that really has none."], "caution": "Some of these results are doubtful; see the notes after them.", "values": {"conductivity_W_per_m_K": null}, "structure": {"origin_choice": 2, "cell": {"a": 6.879, "c": 9.424}, "sites": [["Cs", "2a", 0.25, 0.25, 0], ["Gd", "2b", 0.25, 0.25, 0.5], ["Te", "8m", 0.1061, 0.8939, 0.3048]], "relaxed_in": "r²SCAN+rVV10", "starting_structure": "a measured one from the Crystallography Open Database"}, "ground_state": {"method": "r²SCAN+rVV10", "program": "dft", "energy_above_hull_meV_per_atom": 0, "magnetic_order": "antiferromagnetic"}, "notes_on_the_results": {"notes": ["The conductivity isn't settled, since in displacements as large as thermal motion's at 600 K the cubic forces are 31.2% of the harmonic ones, and we trust force constants of the lattice at rest only up to 30%. Its phonons' widths are on average 5.2% of their frequencies. The fitted force constants give no imaginary phonon.", "The solution itself came to 0.60 W/(m K), as a mean over directions. That and the figures below may be far off, and count as no values. In our tests, crystals that were too anharmonic mostly came out at 0.4 to 0.9 times their measured conductivities, but CuI at 4 times. The force constants were fitted to the forces in 40 randomly displaced supercells, with Born charges found by perturbation theory with PBEsol, on the crystal as relaxed in that.", "By direction, the solution came to 0.73 W/(m K) in the plane of a and b, and 0.33 along c.", "The forces are those of the antiferromagnetic state that was calculated, at 0 K. Its spins then have less symmetry than the crystal, so the fit averages the force constants over their domains, and misses the harmonic forces by 1.6%. Heat that the spins carry is left out, and so is their scattering of phonons. That scattering would lower the lattice's part, above all where the spins are disordered. In our test at 300 K, MnF₂, MnO and MnTe, and NiO and Fe₂O₃ with a U, came out at 0.7 to 1.4 times their measured conductivities, but Cr₂O₃ at 3.4 times.", "The heat capacity is 1.11 MJ/(m³ K). In displacements as large as classical thermal motion's, the cubic forces are 31% of the harmonic ones. The strongest bonds set that figure, which says little of a loosely held atom. Over all the modes, most of which carry little heat, the phonons' widths are on average 5.2% of their frequencies. Four-phonon collisions make 12% of the scattering of those that carry the heat.", "Half of the heat is carried by phonons below 27 cm⁻¹, and nine tenths below 68, in a spectrum that reaches 178 and whose widest gap runs from 134 to 166. Half is carried by free paths of over 11 nm, in modes that hold 0.87% of the heat capacity. Half is carried by phonons that are faster than 1.7 km/s, and half by those that live longer than 5.8 ps. These medians follow whichever modes still carry the heat, so more scattering can raise them. Those figures are of the mean over directions. In the worst one, half of the heat is carried by modes that hold 0.25% of the heat capacity, and the carriers' velocities have a median component that way of 1.1 km/s, and their lifetimes a median of 10.0 ps. In the best, those are 0.58%, 1.4 km/s and 4.9 ps.", "By frequency, 35% of the heat is carried below 20 cm⁻¹, and from there, in steps of 10 cm⁻¹, the shares are 20, 17, 9, 6, 6, 3 and 1%, with 5% above 90. By branch, counted from the lowest at each wavevector, the first 6 carry 20, 25, 26, 3, 2 and 2%, and the other 30 together 22%.", "These are the 8 modes with the largest shares of the heat on this mesh of 847 wavevectors, each with its number of equivalent wavevectors, its frequency, speed and lifetime, and their joint share: branch 3 at q = (1/11, 0, 0), ×4, 14 cm⁻¹, 3.0 km/s, 50 ps, 7.2%; branch 1 at q = (1/11, 0, 1/7), ×8, 12 cm⁻¹, 1.7 km/s, 43 ps, 3.5%; branch 2 at q = (1/11, 0, 0), ×4, 11 cm⁻¹, 2.5 km/s, 31 ps, 2.9%; branch 3 at q = (1/11, 1/11, 0), ×4, 23 cm⁻¹, 3.6 km/s, 16 ps, 2.9%; branch 2 at q = (1/11, 0, 1/7), ×8, 13 cm⁻¹, 2.2 km/s, 18 ps, 2.6%; branch 3 at q = (2/11, 1/11, 1/7), ×16, 35 cm⁻¹, 3.0 km/s, 5.9 ps, 2.3%; branch 2 at q = (2/11, 1/11, 0), ×8, 17 cm⁻¹, 2.4 km/s, 16 ps, 2.1%; branch 3 at q = (1/11, 0, 1/7), ×8, 18 cm⁻¹, 2.6 km/s, 10 ps, 2.0%. The modes nearest Γ also stand for the longer waves that the mesh misses, so their shares, and those of the lowest frequencies, depend on the mesh.", "It would be 12% higher without four-phonon scattering, the same with one isotope of each element, and the same by relaxation times. Tunnelling between modes gives 18% of it, or 0.11 W/(m K), which is left out of the shares of the heat above. Our own correction for the longest sound waves, which phono3py's mesh samples poorly, gives 10% of the conductivity. In grains of 100 nm, whose walls scatter every phonon, it is 0.50 W/(m K), or 83% as much. That includes 0.11 W/(m K) of tunnelling, which was calculated again with the walls' scattering added to the modes' widths. Of the heat in those grains, tunnelling aside, half is carried below 33 cm⁻¹ and nine tenths below 71, and the lowest three branches carry 66%. With tunnelling, the conductivity within such a grain is 0.62 W/(m K) along a, 0.62 along b and 0.28 along c. Tunnelling isn't calculated again for the mean values without four-phonon scattering and with one isotope of each element, but is held at 0.11 W/(m K).", "By the fitted force constants, the lowest optical mode at Γ is 35 cm⁻¹, with 65% of its kinetic energy on Te, 25% on Gd and 10% on Cs; and the lowest mode of the waves that double the cell, at Z, is 19 cm⁻¹, moving the atoms mostly perpendicular to c, with 75% of its kinetic energy on Te and 25% on Gd. Under 40 cm⁻¹ the fit can be off by tens of cm⁻¹, and can hide a weak instability. A mode can be low because its atoms are heavy, so these shares needn't show which atom is held most loosely.", "At 600 K its phonons are strongly damped. Heat then also shifts their frequencies, which is left out, and can change the value by a third or more.", "A separate calculation of its harmonic spectrum, by frozen waves, found no imaginary mode at its own wavevectors.", "The remaining notes are on the crystal's structure and ground state.", "In r²SCAN+rVV10, a gap as narrow as this crystal's is often half the real one, or less."]}, "run_times": {"this_property": ["Drawing of randomly displaced supercells: 1 s on 4 vCPUs (AMD EPYC).", "r²SCAN+rVV10 single point, 44 runs (spin-polarised): from 86 s (72 atoms, 2×2×2 k-mesh) to 6.5 min (120 atoms, 12 k-points) on 16 vCPUs, summing to 2.7 h.", "PBEsol single point (24 atoms, 3×3×3 k-mesh, spin-polarised): 33 s on 4 vCPUs (AMD EPYC).", "PBEsol single point (24 atoms, 64 k-points, spin-polarised): 18 s on 16 vCPUs (AMD EPYC).", "PBEsol relaxation, 2 runs (24 atoms, spin-polarised): 24 s (3×3×3 k-mesh, 7 steps) and 24 s (54 k-points, 4 steps) on 16 vCPUs (AMD EPYC).", "PBEsol single point with band energies, 2 runs (24 atoms, 54 k-points, spin-polarised): 22 s (bands at 12 k-points) and 36 s (bands at 36 k-points) on 16 vCPUs (AMD EPYC).", "PBEsol DFPT permittivity and Born charges with their ground state (24 atoms, 54 k-points, 128-point k-mesh for the density and further k-points of its own for the field's response, spin-polarised): 3.1 min on 32 vCPUs (AMD EPYC).", "phono3py and FourPhonon, phonon Boltzmann transport with three-phonon scattering and randomly sampled four-phonon processes, after a fit of force constants to given forces (12 atoms, 847 three-phonon q-points): 3.0 min on 16 vCPUs (Intel Xeon).", "Together these used 46 vCPU-hours."]}}